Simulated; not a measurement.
{"material": "amorphous Al₀.₅Ca₀.₅O₀.₇₆N₀.₃₃ on 4H-SiC", "family": "amorphous insulators on GaN and silicon carbide", "design": {"channel": "4H-SiC", "host": "Al", "guest": "Ca", "share": 0.5, "nitrogen": 0.3}, "what": "one periodic stack of amorphous Al₀.₅Ca₀.₅O₀.₇₆N₀.₃₃ and 4H-SiC(0001), with two interfaces", "formula": "Al28Ca28C120H24N22O49Si120", "method": "Quenched from the melt with the learned potential PET-MAD, and partly relaxed in r²SCAN with the channel's inner planes held. The barriers use this stack's line-up, HSE06 edges for the channel, and dielectric-dependent PBE0 edges for the vibrating glass. The channel is two mirrored halves, whose backs are capped with hydrogen and face each other across a gap.", "check_against_measurements": {"summary": "Barriers for holes were compared with 18 photoemission values from three groups, mostly of simple oxides on GaN. A change of insulator within one group's values was 0.63 eV off, against 1.03 eV for predicting no change, but among the metal oxides alone it was hardly better than predicting no change. Barriers for electrons failed the same check (1.6 eV off, no better than no change), and oxynitrides, the interface's own dipole and the other properties are unchecked.", "properties": {"barrier for holes": {"bar": "missed, with an error in a change of 0.63 eV, where 0.5 was allowed and predicting no change gives 1.03", "least_change_taken_as_resolved": "0.65 eV"}}, "failed": {"barrier for electrons": "an error in a change of 1.63 eV, against a bar of 0.50 and 1.60 for predicting no change"}}, "known_limit": "Against 12 measured cases on GaN and SiC, ten of this method's conduction edges were within about 0.8 eV, as often high as low. MgO's was about 3 eV too low, and that of an oxide of Al and Ti 1.5 eV too high. So a change in the barrier for electrons between insulators was no better than predicting none.", "caveats": ["By our own rule, a cell is partly crystallised if its cations' strongest Bragg peak is over half a perfect crystal's. Glassy ones have 0.15 to 0.4 of it, and some lie between.", "The hybrid's gaps of these glasses can miss those of real films by about 2 eV either way. Silica's is 9.9 eV against a measured 8.9 (Afanas'ev and Stesmans, 2000), and MgO's barriers on GaN are 2.3 eV for holes and 0.1 for electrons, against a measured 1.2 and 2.8 (Supardan and colleagues, 2019)."], "against_photoemission": "This very pair wasn't compared. In the check's Al₂O₃ on 4H-SiC, the insulator's conduction edge over the channel's valence edge is 0.82 eV below one group's measured value, and the barrier for holes is 0.71 eV above one group's measured value. In the check's Al₂Hf₂O₇ on 4H-SiC, the insulator's conduction edge over the channel's valence edge is 0.24 eV below one group's measured value, and the barrier for holes is 1.01 eV above one group's measured value. Nitrogen moves the valence edge, and this design may miss by another amount.", "quench_ps": 13.8, "partly_crystallised": false, "strongest_bragg_peak_of_the_cations": 0.227, "barriers_ev": {"electrons": 0.351, "holes": 0.854}, "r2scan_gap_at_one_k_point_ev": 1.461, "largest_force_left_ev_angstrom": 0.335, "structure_from_learned_potential": {"lattice_angstrom": [[9.228, 5.328, 0.0], [-9.228, 5.328, 0.0], [0.0, 0.0, 48.333]], "sites_fractional": [["Si", 0.0023, 0.5036, 0.5681], ["Si", 0.1646, 0.8351, 0.568], ["Si", 0.9994, 0.999, 0.5638], ["Si", 0.166, 0.3306, 0.5675], ["Si", 0.3317, 0.6774, 0.5691], ["Si", 0.3341, 0.1662, 0.564], ["Si", 0.5011, 0.499, 0.5674], ["Si", 0.6612, 0.8308, 0.5673], ["Si", 0.5029, 0.0041, 0.5673], ["Si", 0.6652, 0.3335, 0.567], ["Si", 0.8378, 0.6777, 0.5674], ["Si", 0.8352, 0.1697, 0.5694], ["C", 0.1659, 0.6691, 0.5543], ["C", 0.3345, 0.0, 0.5537], ["C", 0.1672, 0.1677, 0.5528], ["C", 0.3333, 0.5042, 0.5568], ["C", 0.4988, 0.8358, 0.554], ["C", 0.5006, 0.3344, 0.5532], ["C", 0.6657, 0.6664, 0.5544], ["C", 0.8309, 0.0004, 0.5547], ["C", 0.6699, 0.1699, 0.5548], ["C", 0.833, 0.5035, 0.5556], ["C", 0.0017, 0.8354, 0.5525], ["C", 0.0012, 0.3345, 0.5551], ["Si", 0.1668, 0.6671, 0.5153], ["Si", 0.3334, 0.9993, 0.5148], ["Si", 0.1667, 0.167, 0.5141], ["Si", 0.3331, 0.5014, 0.5158], ["Si", 0.4993, 0.8335, 0.5151], ["Si", 0.5006, 0.3339, 0.5144], ["Si", 0.6664, 0.6664, 0.5151], ["Si", 0.8322, 0.0002, 0.5152], ["Si", 0.6675, 0.1671, 0.5153], ["Si", 0.8333, 0.5008, 0.5156], ["Si", 0.0004, 0.8331, 0.5142], ["Si", 0.0001, 0.3334, 0.5155], ["C", 0.1667, 0.5, 0.502], ["C", 0.3333, 0.8333, 0.502], ["C", 0.1667, 1.0, 0.502], ["C", 0.3333, 0.3333, 0.502], ["C", 0.5, 0.6667, 0.502], ["C", 0.5, 0.1667, 0.502], ["C", 0.6667, 0.5, 0.502], ["C", 0.8333, 0.8333, 0.502], ["C", 0.6667, 1.0, 0.502], ["C", 0.8333, 0.3333, 0.502], ["C", 0.0, 0.6667, 0.502], ["C", 0.0, 0.1667, 0.502], ["Si", 0.1667, 0.5, 0.4628], ["Si", 0.3333, 0.8333, 0.4628], ["Si", 0.1667, 1.0, 0.4628], ["Si", 0.3333, 0.3333, 0.4628], ["Si", 0.5, 0.6667, 0.4628], ["Si", 0.5, 0.1667, 0.4628], ["Si", 0.6667, 0.5, 0.4628], ["Si", 0.8333, 0.8333, 0.4628], ["Si", 0.6667, 1.0, 0.4628], ["Si", 0.8333, 0.3333, 0.4628], ["Si", 0.0, 0.6667, 0.4628], ["Si", 0.0, 0.1667, 0.4628], ["C", 0.1667, 0.6667, 0.4498], ["C", 0.3333, 0.0, 0.4498], ["C", 0.1667, 0.1667, 0.4498], ["C", 0.3333, 0.5, 0.4498], ["C", 0.5, 0.8333, 0.4498], ["C", 0.5, 0.3333, 0.4498], ["C", 0.6667, 0.6667, 0.4498], ["C", 0.8333, 0.0, 0.4498], ["C", 0.6667, 0.1667, 0.4498], ["C", 0.8333, 0.5, 0.4498], ["C", 0.0, 0.8333, 0.4498], ["C", 0.0, 0.3333, 0.4498], ["Si", 0.1667, 0.6667, 0.4107], ["Si", 0.3333, 0.0, 0.4107], ["Si", 0.1667, 0.1667, 0.4107], ["Si", 0.3333, 0.5, 0.4107], ["Si", 0.5, 0.8333, 0.4107], ["Si", 0.5, 0.3333, 0.4107], ["Si", 0.6667, 0.6667, 0.4107], ["Si", 0.8333, 0.0, 0.4107], ["Si", 0.6667, 0.1667, 0.4107], ["Si", 0.8333, 0.5, 0.4107], ["Si", 0.0, 0.8333, 0.4107], ["Si", 0.0, 0.3333, 0.4107], ["C", 1.0, 0.5, 0.3978], ["C", 0.1667, 0.8333, 0.3978], ["C", 0.0, 0.0, 0.3978], ["C", 0.1667, 0.3333, 0.3978], ["C", 0.3333, 0.6667, 0.3978], ["C", 0.3333, 0.1667, 0.3978], ["C", 0.5, 0.5, 0.3978], ["C", 0.6667, 0.8333, 0.3978], ["C", 0.5, 1.0, 0.3978], ["C", 0.6667, 0.3333, 0.3978], ["C", 0.8333, 0.6667, 0.3978], ["C", 0.8333, 0.1667, 0.3978], ["Si", 1.0, 0.5, 0.3586], ["Si", 0.1667, 0.8333, 0.3586], ["Si", 0.0, 0.0, 0.3586], ["Si", 0.1667, 0.3333, 0.3586], ["Si", 0.3333, 0.6667, 0.3586], ["Si", 0.3333, 0.1667, 0.3586], ["Si", 0.5, 0.5, 0.3586], ["Si", 0.6667, 0.8333, 0.3586], ["Si", 0.5, 1.0, 0.3586], ["Si", 0.6667, 0.3333, 0.3586], ["Si", 0.8333, 0.6667, 0.3586], ["Si", 0.8333, 0.1667, 0.3586], ["C", 0.1667, 0.6667, 0.3456], ["C", 0.3333, 0.0, 0.3456], ["C", 0.1667, 0.1667, 0.3456], ["C", 0.3333, 0.5, 0.3456], ["C", 0.5, 0.8333, 0.3456], ["C", 0.5, 0.3333, 0.3456], ["C", 0.6667, 0.6667, 0.3456], ["C", 0.8333, 0.0, 0.3456], ["C", 0.6667, 0.1667, 0.3456], ["C", 0.8333, 0.5, 0.3456], ["C", 0.0, 0.8333, 0.3456], ["C", 0.0, 0.3333, 0.3456], ["H", 0.1667, 0.6667, 0.3234], ["H", 0.3333, 0.0, 0.3234], ["H", 0.1667, 0.1667, 0.3234], ["H", 0.3333, 0.5, 0.3234], ["H", 0.5, 0.8333, 0.3234], ["H", 0.5, 0.3333, 0.3234], ["H", 0.6667, 0.6667, 0.3234], ["H", 0.8333, 0.0, 0.3234], ["H", 0.6667, 0.1667, 0.3234], ["H", 0.8333, 0.5, 0.3234], ["H", 0.0, 0.8333, 0.3234], ["H", 0.0, 0.3333, 0.3234], ["Si", 0.0034, 0.5075, 0.0004], ["Si", 0.1678, 0.8347, 0.0011], ["Si", 0.9995, 0.002, 0.9986], ["Si", 0.1751, 0.3343, 0.9987], ["Si", 0.3347, 0.6684, 0.0022], ["Si", 0.3326, 0.166, 0.0028], ["Si", 0.5044, 0.5095, 0.9997], ["Si", 0.6685, 0.8393, 0.0013], ["Si", 0.503, 0.0038, 0.9999], ["Si", 0.6693, 0.3341, 0.9941], ["Si", 0.8315, 0.6705, 0.9992], ["Si", 0.8372, 0.1721, 0.9995], ["C", 0.1695, 0.6709, 0.0147], ["C", 0.3355, 0.0015, 0.0137], ["C", 0.1658, 0.166, 0.0132], ["C", 0.3366, 0.5021, 0.0134], ["C", 0.5015, 0.8372, 0.0139], ["C", 0.5033, 0.338, 0.0107], ["C", 0.6683, 0.6713, 0.0138], ["C", 0.8362, 0.0049, 0.0131], ["C", 0.6686, 0.1711, 0.0118], ["C", 0.8311, 0.5017, 0.0116], ["C", 0.0003, 0.8351, 0.0123], ["C", 0.0064, 0.3379, 0.0121], ["Si", 0.1667, 0.6672, 0.0528], ["Si", 0.3337, 0.0003, 0.0526], ["Si", 0.1661, 0.1664, 0.0522], ["Si", 0.3337, 0.5, 0.0522], ["Si", 0.5005, 0.8344, 0.0525], ["Si", 0.5013, 0.3342, 0.0512], ["Si", 0.6669, 0.6671, 0.0523], ["Si", 0.834, 0.0012, 0.052], ["Si", 0.6673, 0.1682, 0.0512], ["Si", 0.832, 0.4995, 0.0511], ["Si", 0.9996, 0.8332, 0.0518], ["Si", 0.0013, 0.334, 0.0515], ["C", 0.1667, 0.5, 0.065], ["C", 0.3333, 0.8333, 0.065], ["C", 0.1667, 1.0, 0.065], ["C", 0.3333, 0.3333, 0.065], ["C", 0.5, 0.6667, 0.065], ["C", 0.5, 0.1667, 0.065], ["C", 0.6667, 0.5, 0.065], ["C", 0.8333, 0.8333, 0.065], ["C", 0.6667, 1.0, 0.065], ["C", 0.8333, 0.3333, 0.065], ["C", 0.0, 0.6667, 0.065], ["C", 0.0, 0.1667, 0.065], ["Si", 0.1667, 0.5, 0.1042], ["Si", 0.3333, 0.8333, 0.1042], ["Si", 0.1667, 1.0, 0.1042], ["Si", 0.3333, 0.3333, 0.1042], ["Si", 0.5, 0.6667, 0.1042], ["Si", 0.5, 0.1667, 0.1042], ["Si", 0.6667, 0.5, 0.1042], ["Si", 0.8333, 0.8333, 0.1042], ["Si", 0.6667, 1.0, 0.1042], ["Si", 0.8333, 0.3333, 0.1042], ["Si", 0.0, 0.6667, 0.1042], ["Si", 0.0, 0.1667, 0.1042], ["C", 0.1667, 0.6667, 0.1172], ["C", 0.3333, 0.0, 0.1172], ["C", 0.1667, 0.1667, 0.1172], ["C", 0.3333, 0.5, 0.1172], ["C", 0.5, 0.8333, 0.1172], ["C", 0.5, 0.3333, 0.1172], ["C", 0.6667, 0.6667, 0.1172], ["C", 0.8333, 0.0, 0.1172], ["C", 0.6667, 0.1667, 0.1172], ["C", 0.8333, 0.5, 0.1172], ["C", 0.0, 0.8333, 0.1172], ["C", 0.0, 0.3333, 0.1172], ["Si", 0.1667, 0.6667, 0.1563], ["Si", 0.3333, 0.0, 0.1563], ["Si", 0.1667, 0.1667, 0.1563], ["Si", 0.3333, 0.5, 0.1563], ["Si", 0.5, 0.8333, 0.1563], ["Si", 0.5, 0.3333, 0.1563], ["Si", 0.6667, 0.6667, 0.1563], ["Si", 0.8333, 0.0, 0.1563], ["Si", 0.6667, 0.1667, 0.1563], ["Si", 0.8333, 0.5, 0.1563], ["Si", 0.0, 0.8333, 0.1563], ["Si", 0.0, 0.3333, 0.1563], ["C", 1.0, 0.5, 0.1692], ["C", 0.1667, 0.8333, 0.1692], ["C", 0.0, 0.0, 0.1692], ["C", 0.1667, 0.3333, 0.1692], ["C", 0.3333, 0.6667, 0.1692], ["C", 0.3333, 0.1667, 0.1692], ["C", 0.5, 0.5, 0.1692], ["C", 0.6667, 0.8333, 0.1692], ["C", 0.5, 1.0, 0.1692], ["C", 0.6667, 0.3333, 0.1692], ["C", 0.8333, 0.6667, 0.1692], ["C", 0.8333, 0.1667, 0.1692], ["Si", 1.0, 0.5, 0.2084], ["Si", 0.1667, 0.8333, 0.2084], ["Si", 0.0, 0.0, 0.2084], ["Si", 0.1667, 0.3333, 0.2084], ["Si", 0.3333, 0.6667, 0.2084], ["Si", 0.3333, 0.1667, 0.2084], ["Si", 0.5, 0.5, 0.2084], ["Si", 0.6667, 0.8333, 0.2084], ["Si", 0.5, 1.0, 0.2084], ["Si", 0.6667, 0.3333, 0.2084], ["Si", 0.8333, 0.6667, 0.2084], ["Si", 0.8333, 0.1667, 0.2084], ["C", 0.1667, 0.6667, 0.2214], ["C", 0.3333, 0.0, 0.2214], ["C", 0.1667, 0.1667, 0.2214], ["C", 0.3333, 0.5, 0.2214], ["C", 0.5, 0.8333, 0.2214], ["C", 0.5, 0.3333, 0.2214], ["C", 0.6667, 0.6667, 0.2214], ["C", 0.8333, 0.0, 0.2214], ["C", 0.6667, 0.1667, 0.2214], ["C", 0.8333, 0.5, 0.2214], ["C", 0.0, 0.8333, 0.2214], ["C", 0.0, 0.3333, 0.2214], ["H", 0.1667, 0.6667, 0.2436], ["H", 0.3333, 0.0, 0.2436], ["H", 0.1667, 0.1667, 0.2436], ["H", 0.3333, 0.5, 0.2436], ["H", 0.5, 0.8333, 0.2436], ["H", 0.5, 0.3333, 0.2436], ["H", 0.6667, 0.6667, 0.2436], ["H", 0.8333, 0.0, 0.2436], ["H", 0.6667, 0.1667, 0.2436], ["H", 0.8333, 0.5, 0.2436], ["H", 0.0, 0.8333, 0.2436], ["H", 0.0, 0.3333, 0.2436], ["Ca", 0.5384, 0.7593, 0.8104], ["N", 0.1271, 0.0383, 0.6458], ["O", 0.751, 0.0065, 0.6646], ["N", 0.6507, 0.1988, 0.8441], ["O", 0.3317, 0.6735, 0.9684], ["N", 0.9972, 0.0043, 0.8917], ["Ca", 0.4571, 0.5502, 0.7476], ["Al", 0.3096, 0.0853, 0.6652], ["N", 0.4912, 0.8405, 0.8685], ["Al", 0.3822, 0.8158, 0.7641], ["Al", 0.0261, 0.856, 0.6221], ["O", 0.2755, 0.2999, 0.7547], ["Ca", 0.4755, 0.0477, 0.9065], ["Ca", 0.8816, 0.9445, 0.7696], ["O", 0.4128, 0.1821, 0.8137], ["N", 0.2581, 0.0843, 0.7049], ["N", 0.3852, 0.4293, 0.704], ["Al", 0.7797, 0.6814, 0.8292], ["Al", 0.9335, 0.2515, 0.7233], ["O", 0.8375, 0.1742, 0.9659], ["Al", 0.3065, 0.7732, 0.8832], ["N", 0.4573, 0.279, 0.654], ["Al", 0.6618, 0.6903, 0.949], ["Ca", 0.8728, 0.4432, 0.838], ["Al", 0.8427, 0.8061, 0.8891], ["Ca", 0.6432, 0.0999, 0.7551], ["O", 0.6969, 0.1057, 0.9157], ["Ca", 0.8291, 0.5173, 0.6248], ["O", 0.9511, 0.7294, 0.9007], ["Ca", 0.8208, 0.0041, 0.9347], ["O", 0.0129, 0.001, 0.5983], ["Al", 0.7846, 0.6704, 0.6761], ["N", 0.0817, 0.2468, 0.7038], ["O", 0.205, 0.3358, 0.9658], ["O", 0.2336, 0.2, 0.8618], ["Al", 0.1273, 0.5799, 0.7262], ["O", 0.1609, 0.2996, 0.6017], ["Al", 0.0152, 0.4203, 0.8876], ["O", 0.4994, 0.0064, 0.6013], ["O", 0.3361, 0.8164, 0.7992], ["Ca", 0.3031, 0.1295, 0.775], ["O", 0.5631, 0.8506, 0.7631], ["O", 0.6477, 0.8179, 0.6007], ["O", 0.4838, 0.9863, 0.9663], ["O", 0.5008, 0.4793, 0.6018], ["Ca", 0.0012, 0.021, 0.6858], ["O", 0.3693, 0.5245, 0.8057], ["Ca", 0.8945, 0.6937, 0.7347], ["Ca", 0.1492, 0.7511, 0.6732], ["Al", 0.7754, 0.2516, 0.9397], ["O", 0.3824, 0.9689, 0.7477], ["Ca", 0.8754, 0.5539, 0.9352], ["O", 0.8279, 0.075, 0.7381], ["Ca", 0.1584, 0.4851, 0.9421], ["O", 0.8597, 0.7117, 0.6008], ["Al", 0.2073, 0.4232, 0.6875], ["O", 0.9352, 0.7376, 0.6525], ["O", 0.7214, 0.7473, 0.8593], ["O", 0.7625, 0.7882, 0.8026], ["O", 0.016, 0.5306, 0.9677], ["N", 0.0849, 0.9245, 0.7598], ["O", 0.6459, 0.5189, 0.7488], ["O", 0.0015, 0.5026, 0.6016], ["O", 0.6679, 0.836, 0.9677], ["Al", 0.8873, 0.4179, 0.686], ["N", 0.1282, 0.6066, 0.8754], ["N", 0.1663, 0.8436, 0.6031], ["Al", 0.0637, 0.1714, 0.871], ["O", 0.1843, 0.8383, 0.9672], ["N", 0.6628, 0.4832, 0.8178], ["O", 0.8118, 0.7987, 0.702], ["O", 0.3352, 0.7076, 0.6032], ["Al", 0.336, 0.8265, 0.9542], ["Ca", 0.0416, 0.3733, 0.6311], ["Ca", 0.5991, 0.3564, 0.7138], ["N", 0.9317, 0.387, 0.9197], ["Ca", 0.0873, 0.759, 0.7983], ["N", 0.0028, 0.4136, 0.7459], ["N", 0.2437, 0.9089, 0.8725], ["O", 0.2944, 0.4567, 0.6539], ["Ca", 0.6764, 0.9103, 0.7042], ["N", 0.0019, 0.2913, 0.8623], ["Ca", 0.8222, 0.9787, 0.6248], ["Al", 0.2108, 0.9353, 0.7314], ["O", 0.288, 0.644, 0.7467], ["O", 0.4135, 0.539, 0.8698], ["Ca", 0.0927, 0.924, 0.9342], ["Ca", 0.4126, 0.3051, 0.945], ["Ca", 0.7382, 0.0867, 0.8679], ["N", 0.6821, 0.7459, 0.9131], ["Al", 0.245, 0.2476, 0.7189], ["N", 0.0965, 0.5169, 0.6888], ["Al", 0.4426, 0.4331, 0.6682], ["Ca", 0.4791, 0.6488, 0.6276], ["Ca", 0.1799, 0.4258, 0.7772], ["O", 0.7785, 0.2669, 0.7083], ["O", 0.3343, 0.179, 0.5989], ["O", 0.0293, 0.4644, 0.8045], ["Ca", 0.4279, 0.3913, 0.8374], ["O", 0.8422, 0.3569, 0.6522], ["O", 0.9978, 0.0034, 0.9652], ["O", 0.6131, 0.5955, 0.6603], ["Al", 0.556, 0.7098, 0.8797], ["N", 0.9528, 0.7011, 0.8392], ["O", 0.6439, 0.3265, 0.6017], ["Ca", 0.4173, 0.9884, 0.8357], ["O", 0.8379, 0.1703, 0.6034], ["N", 0.6691, 0.3279, 0.9585], ["O", 0.816, 0.6827, 0.9652], ["Al", 0.1701, 0.1477, 0.6153], ["O", 0.3031, 0.1156, 0.9155], ["O", 0.8994, 0.5908, 0.7745], ["N", 0.7048, 0.3061, 0.7806], ["O", 0.324, 0.8065, 0.9195], ["O", 0.5191, 0.5299, 0.9654], ["N", 0.3597, 0.9426, 0.6548], ["Al", 0.2103, 0.0543, 0.8827], ["Al", 0.9082, 0.4265, 0.7759], ["Al", 0.4883, 0.3185, 0.6171], ["O", 0.8104, 0.5348, 0.6936], ["Al", 0.3364, 0.8791, 0.6187], ["O", 0.1253, 0.7481, 0.7199], ["Ca", 0.2223, 0.5176, 0.8412], ["Al", 0.6046, 0.277, 0.8151], ["Ca", 0.638, 0.1292, 0.6431], ["Al", 0.7076, 0.4884, 0.7806], ["Al", 0.0582, 0.7387, 0.8699]]}, "structure_after_r2scan": {"lattice_angstrom": [[9.228, 5.328, 0.0], [-9.228, 5.328, 0.0], [0.0, 0.0, 48.333]], "sites_fractional": [["Si", 0.0017, 0.5001, 0.5681], ["Si", 0.1636, 0.8312, 0.5677], ["Si", 0.9985, 0.9954, 0.5641], ["Si", 0.1646, 0.3262, 0.5677], ["Si", 0.3316, 0.6718, 0.5691], ["Si", 0.3327, 0.1632, 0.564], ["Si", 0.5002, 0.4962, 0.568], ["Si", 0.6618, 0.8284, 0.5674], ["Si", 0.5005, 0.9998, 0.5671], ["Si", 0.6641, 0.3302, 0.5669], ["Si", 0.8372, 0.6736, 0.5678], ["Si", 0.8333, 0.1658, 0.5693], ["C", 0.1659, 0.6657, 0.5543], ["C", 0.3331, 0.9976, 0.5536], ["C", 0.1661, 0.1642, 0.5528], ["C", 0.3323, 0.4999, 0.5569], ["C", 0.4985, 0.8325, 0.5541], ["C", 0.4995, 0.3318, 0.5534], ["C", 0.6655, 0.6635, 0.5547], ["C", 0.8309, 0.998, 0.5547], ["C", 0.668, 0.1663, 0.5548], ["C", 0.8325, 0.5004, 0.5557], ["C", 0.0002, 0.832, 0.5526], ["C", 0.0003, 0.3314, 0.5552], ["Si", 0.1668, 0.6665, 0.5154], ["Si", 0.3331, 0.9989, 0.5148], ["Si", 0.1664, 0.1663, 0.5142], ["Si", 0.333, 0.5006, 0.5159], ["Si", 0.4993, 0.8329, 0.5152], ["Si", 0.5004, 0.3335, 0.5145], ["Si", 0.6664, 0.6658, 0.5153], ["Si", 0.8323, 0.9997, 0.5152], ["Si", 0.6672, 0.1665, 0.5153], ["Si", 0.8332, 0.5003, 0.5156], ["Si", 0.0001, 0.8325, 0.5144], ["Si", 0.0, 0.3329, 0.5156], ["C", 0.1667, 0.5, 0.502], ["C", 0.3333, 0.8333, 0.502], ["C", 0.1667, 1.0, 0.502], ["C", 0.3333, 0.3333, 0.502], ["C", 0.5, 0.6667, 0.502], ["C", 0.5, 0.1667, 0.502], ["C", 0.6667, 0.5, 0.502], ["C", 0.8333, 0.8333, 0.502], ["C", 0.6667, 1.0, 0.502], ["C", 0.8333, 0.3333, 0.502], ["C", 0.0, 0.6667, 0.502], ["C", 0.0, 0.1667, 0.502], ["Si", 0.1667, 0.5, 0.4628], ["Si", 0.3333, 0.8333, 0.4628], ["Si", 0.1667, 1.0, 0.4628], ["Si", 0.3333, 0.3333, 0.4628], ["Si", 0.5, 0.6667, 0.4628], ["Si", 0.5, 0.1667, 0.4628], ["Si", 0.6667, 0.5, 0.4628], ["Si", 0.8333, 0.8333, 0.4628], ["Si", 0.6667, 1.0, 0.4628], ["Si", 0.8333, 0.3333, 0.4628], ["Si", 0.0, 0.6667, 0.4628], ["Si", 0.0, 0.1667, 0.4628], ["C", 0.1667, 0.6667, 0.4498], ["C", 0.3333, 0.0, 0.4498], ["C", 0.1667, 0.1667, 0.4498], ["C", 0.3333, 0.5, 0.4498], ["C", 0.5, 0.8333, 0.4498], ["C", 0.5, 0.3333, 0.4498], ["C", 0.6667, 0.6667, 0.4498], ["C", 0.8333, 0.0, 0.4498], ["C", 0.6667, 0.1667, 0.4498], ["C", 0.8333, 0.5, 0.4498], ["C", 0.0, 0.8333, 0.4498], ["C", 0.0, 0.3333, 0.4498], ["Si", 0.1667, 0.6667, 0.4107], ["Si", 0.3333, 0.0, 0.4107], ["Si", 0.1667, 0.1667, 0.4107], ["Si", 0.3333, 0.5, 0.4107], ["Si", 0.5, 0.8333, 0.4107], ["Si", 0.5, 0.3333, 0.4107], ["Si", 0.6667, 0.6667, 0.4107], ["Si", 0.8333, 0.0, 0.4107], ["Si", 0.6667, 0.1667, 0.4107], ["Si", 0.8333, 0.5, 0.4107], ["Si", 0.0, 0.8333, 0.4107], ["Si", 0.0, 0.3333, 0.4107], ["C", 1.0, 0.5, 0.3978], ["C", 0.1667, 0.8333, 0.3978], ["C", 0.0, 0.0, 0.3978], ["C", 0.1667, 0.3333, 0.3978], ["C", 0.3333, 0.6667, 0.3978], ["C", 0.3333, 0.1667, 0.3978], ["C", 0.5, 0.5, 0.3978], ["C", 0.6667, 0.8333, 0.3978], ["C", 0.5, 1.0, 0.3978], ["C", 0.6667, 0.3333, 0.3978], ["C", 0.8333, 0.6667, 0.3978], ["C", 0.8333, 0.1667, 0.3978], ["Si", 1.0, 0.5, 0.3586], ["Si", 0.1667, 0.8333, 0.3586], ["Si", 0.0, 0.0, 0.3586], ["Si", 0.1667, 0.3333, 0.3586], ["Si", 0.3333, 0.6667, 0.3586], ["Si", 0.3333, 0.1667, 0.3586], ["Si", 0.5, 0.5, 0.3586], ["Si", 0.6667, 0.8333, 0.3586], ["Si", 0.5, 1.0, 0.3586], ["Si", 0.6667, 0.3333, 0.3586], ["Si", 0.8333, 0.6667, 0.3586], ["Si", 0.8333, 0.1667, 0.3586], ["C", 0.1667, 0.6667, 0.3456], ["C", 0.3333, 0.0, 0.3456], ["C", 0.1667, 0.1667, 0.3456], ["C", 0.3333, 0.5, 0.3456], ["C", 0.5, 0.8333, 0.3456], ["C", 0.5, 0.3333, 0.3456], ["C", 0.6667, 0.6667, 0.3456], ["C", 0.8333, 0.0, 0.3456], ["C", 0.6667, 0.1667, 0.3456], ["C", 0.8333, 0.5, 0.3456], ["C", 0.0, 0.8333, 0.3456], ["C", 0.0, 0.3333, 0.3456], ["H", 0.1667, 0.6667, 0.3234], ["H", 0.3333, 0.0, 0.3234], ["H", 0.1667, 0.1667, 0.3234], ["H", 0.3333, 0.5, 0.3234], ["H", 0.5, 0.8333, 0.3234], ["H", 0.5, 0.3333, 0.3234], ["H", 0.6667, 0.6667, 0.3234], ["H", 0.8333, 0.0, 0.3234], ["H", 0.6667, 0.1667, 0.3234], ["H", 0.8333, 0.5, 0.3234], ["H", 0.0, 0.8333, 0.3234], ["H", 0.0, 0.3333, 0.3234], ["Si", 0.0001, 0.5068, 1.0], ["Si", 0.1675, 0.833, 0.0005], ["Si", 0.9978, 0.9978, 0.9977], ["Si", 0.1714, 0.3357, 0.9972], ["Si", 0.3338, 0.6679, 0.0012], ["Si", 0.3338, 0.167, 0.0068], ["Si", 0.5004, 0.5037, 0.9987], ["Si", 0.6663, 0.835, 0.0012], ["Si", 0.5048, 0.0027, 0.0007], ["Si", 0.6675, 0.3288, 0.9946], ["Si", 0.83, 0.6669, 0.9992], ["Si", 0.8335, 0.1666, 0.9997], ["C", 0.1685, 0.6693, 0.0141], ["C", 0.3347, 0.0008, 0.0136], ["C", 0.165, 0.1661, 0.0118], ["C", 0.3343, 0.5004, 0.0123], ["C", 0.5004, 0.8345, 0.0139], ["C", 0.5023, 0.3356, 0.0107], ["C", 0.6655, 0.6667, 0.0133], ["C", 0.8355, 0.001, 0.0128], ["C", 0.6683, 0.1687, 0.0127], ["C", 0.8288, 0.4991, 0.0118], ["C", 0.9999, 0.833, 0.0118], ["C", 0.0031, 0.336, 0.0112], ["Si", 0.1665, 0.6669, 0.0524], ["Si", 0.3335, 0.9995, 0.053], ["Si", 0.1653, 0.1664, 0.0522], ["Si", 0.3333, 0.5002, 0.0516], ["Si", 0.5005, 0.8336, 0.0524], ["Si", 0.5017, 0.3345, 0.0519], ["Si", 0.6661, 0.6664, 0.052], ["Si", 0.8337, 0.9999, 0.0517], ["Si", 0.6676, 0.1677, 0.0515], ["Si", 0.8319, 0.4991, 0.0511], ["Si", 0.9992, 0.8324, 0.0514], ["Si", 0.0009, 0.3342, 0.051], ["C", 0.1667, 0.5, 0.065], ["C", 0.3333, 0.8333, 0.065], ["C", 0.1667, 1.0, 0.065], ["C", 0.3333, 0.3333, 0.065], ["C", 0.5, 0.6667, 0.065], ["C", 0.5, 0.1667, 0.065], ["C", 0.6667, 0.5, 0.065], ["C", 0.8333, 0.8333, 0.065], ["C", 0.6667, 1.0, 0.065], ["C", 0.8333, 0.3333, 0.065], ["C", 0.0, 0.6667, 0.065], ["C", 0.0, 0.1667, 0.065], ["Si", 0.1667, 0.5, 0.1042], ["Si", 0.3333, 0.8333, 0.1042], ["Si", 0.1667, 1.0, 0.1042], ["Si", 0.3333, 0.3333, 0.1042], ["Si", 0.5, 0.6667, 0.1042], ["Si", 0.5, 0.1667, 0.1042], ["Si", 0.6667, 0.5, 0.1042], ["Si", 0.8333, 0.8333, 0.1042], ["Si", 0.6667, 1.0, 0.1042], ["Si", 0.8333, 0.3333, 0.1042], ["Si", 0.0, 0.6667, 0.1042], ["Si", 0.0, 0.1667, 0.1042], ["C", 0.1667, 0.6667, 0.1172], ["C", 0.3333, 0.0, 0.1172], ["C", 0.1667, 0.1667, 0.1172], ["C", 0.3333, 0.5, 0.1172], ["C", 0.5, 0.8333, 0.1172], ["C", 0.5, 0.3333, 0.1172], ["C", 0.6667, 0.6667, 0.1172], ["C", 0.8333, 0.0, 0.1172], ["C", 0.6667, 0.1667, 0.1172], ["C", 0.8333, 0.5, 0.1172], ["C", 0.0, 0.8333, 0.1172], ["C", 0.0, 0.3333, 0.1172], ["Si", 0.1667, 0.6667, 0.1563], ["Si", 0.3333, 0.0, 0.1563], ["Si", 0.1667, 0.1667, 0.1563], ["Si", 0.3333, 0.5, 0.1563], ["Si", 0.5, 0.8333, 0.1563], ["Si", 0.5, 0.3333, 0.1563], ["Si", 0.6667, 0.6667, 0.1563], ["Si", 0.8333, 0.0, 0.1563], ["Si", 0.6667, 0.1667, 0.1563], ["Si", 0.8333, 0.5, 0.1563], ["Si", 0.0, 0.8333, 0.1563], ["Si", 0.0, 0.3333, 0.1563], ["C", 1.0, 0.5, 0.1692], ["C", 0.1667, 0.8333, 0.1692], ["C", 0.0, 0.0, 0.1692], ["C", 0.1667, 0.3333, 0.1692], ["C", 0.3333, 0.6667, 0.1692], ["C", 0.3333, 0.1667, 0.1692], ["C", 0.5, 0.5, 0.1692], ["C", 0.6667, 0.8333, 0.1692], ["C", 0.5, 1.0, 0.1692], ["C", 0.6667, 0.3333, 0.1692], ["C", 0.8333, 0.6667, 0.1692], ["C", 0.8333, 0.1667, 0.1692], ["Si", 1.0, 0.5, 0.2084], ["Si", 0.1667, 0.8333, 0.2084], ["Si", 0.0, 0.0, 0.2084], ["Si", 0.1667, 0.3333, 0.2084], ["Si", 0.3333, 0.6667, 0.2084], ["Si", 0.3333, 0.1667, 0.2084], ["Si", 0.5, 0.5, 0.2084], ["Si", 0.6667, 0.8333, 0.2084], ["Si", 0.5, 1.0, 0.2084], ["Si", 0.6667, 0.3333, 0.2084], ["Si", 0.8333, 0.6667, 0.2084], ["Si", 0.8333, 0.1667, 0.2084], ["C", 0.1667, 0.6667, 0.2214], ["C", 0.3333, 0.0, 0.2214], ["C", 0.1667, 0.1667, 0.2214], ["C", 0.3333, 0.5, 0.2214], ["C", 0.5, 0.8333, 0.2214], ["C", 0.5, 0.3333, 0.2214], ["C", 0.6667, 0.6667, 0.2214], ["C", 0.8333, 0.0, 0.2214], ["C", 0.6667, 0.1667, 0.2214], ["C", 0.8333, 0.5, 0.2214], ["C", 0.0, 0.8333, 0.2214], ["C", 0.0, 0.3333, 0.2214], ["H", 0.1667, 0.6667, 0.2436], ["H", 0.3333, 0.0, 0.2436], ["H", 0.1667, 0.1667, 0.2436], ["H", 0.3333, 0.5, 0.2436], ["H", 0.5, 0.8333, 0.2436], ["H", 0.5, 0.3333, 0.2436], ["H", 0.6667, 0.6667, 0.2436], ["H", 0.8333, 0.0, 0.2436], ["H", 0.6667, 0.1667, 0.2436], ["H", 0.8333, 0.5, 0.2436], ["H", 0.0, 0.8333, 0.2436], ["H", 0.0, 0.3333, 0.2436], ["Ca", 0.5301, 0.7107, 0.8159], ["N", 0.1238, 0.0271, 0.6461], ["O", 0.6955, 0.9529, 0.6611], ["N", 0.6035, 0.1509, 0.8517], ["O", 0.3307, 0.677, 0.9672], ["N", 0.9708, 0.9698, 0.8859], ["Ca", 0.459, 0.5088, 0.7455], ["Al", 0.305, 0.0648, 0.6648], ["N", 0.4533, 0.758, 0.866], ["Al", 0.3803, 0.7751, 0.7657], ["Al", 0.0251, 0.8454, 0.6226], ["O", 0.2665, 0.2766, 0.7557], ["Ca", 0.4673, 0.0688, 0.9003], ["Ca", 0.8366, 0.8868, 0.769], ["O", 0.402, 0.1124, 0.8091], ["N", 0.2534, 0.0518, 0.7061], ["N", 0.3775, 0.3929, 0.704], ["Al", 0.7583, 0.623, 0.8306], ["Al", 0.9274, 0.2208, 0.725], ["O", 0.8242, 0.1544, 0.9663], ["Al", 0.2975, 0.7511, 0.8851], ["N", 0.4556, 0.2593, 0.6536], ["Al", 0.6564, 0.6784, 0.9499], ["Ca", 0.8513, 0.3875, 0.838], ["Al", 0.824, 0.7719, 0.8885], ["Ca", 0.6288, 0.0647, 0.7592], ["O", 0.6683, 0.0779, 0.9167], ["Ca", 0.8281, 0.5062, 0.6256], ["O", 0.9378, 0.7051, 0.9014], ["Ca", 0.8125, 0.9901, 0.9355], ["O", 0.0118, 0.9942, 0.5985], ["Al", 0.7814, 0.6478, 0.6776], ["N", 0.0724, 0.2117, 0.7043], ["O", 0.1932, 0.3394, 0.9637], ["O", 0.1949, 0.1522, 0.853], ["Al", 0.1279, 0.5487, 0.7275], ["O", 0.1574, 0.2914, 0.6018], ["Al", 0.992, 0.3855, 0.8898], ["O", 0.4921, 0.9974, 0.601], ["O", 0.3115, 0.7494, 0.7998], ["Ca", 0.2348, 0.1014, 0.784], ["O", 0.5641, 0.8191, 0.7685], ["O", 0.6524, 0.8161, 0.6007], ["O", 0.4911, 0.9902, 0.9674], ["O", 0.4995, 0.4755, 0.6025], ["Ca", 0.0093, 0.9829, 0.6892], ["O", 0.355, 0.4752, 0.8155], ["Ca", 0.8888, 0.6531, 0.7367], ["Ca", 0.1507, 0.7322, 0.676], ["Al", 0.7503, 0.2235, 0.9413], ["O", 0.379, 0.9233, 0.7484], ["Ca", 0.8486, 0.5253, 0.936], ["O", 0.8117, 0.0448, 0.7391], ["Ca", 0.1449, 0.4952, 0.9408], ["O", 0.8596, 0.7026, 0.6016], ["Al", 0.2004, 0.3899, 0.6881], ["O", 0.9361, 0.7274, 0.6543], ["O", 0.6868, 0.6781, 0.8607], ["O", 0.7483, 0.7337, 0.8041], ["O", 0.0098, 0.5369, 0.9674], ["N", 0.0682, 0.8908, 0.7607], ["O", 0.632, 0.4524, 0.7495], ["O", 0.0005, 0.4978, 0.6016], ["O", 0.6631, 0.8263, 0.9675], ["Al", 0.8875, 0.3944, 0.6862], ["N", 0.1213, 0.5759, 0.8824], ["N", 0.1648, 0.8369, 0.6027], ["Al", 0.0354, 0.1375, 0.8664], ["O", 0.1936, 0.8462, 0.9666], ["N", 0.6355, 0.4275, 0.819], ["O", 0.8004, 0.7695, 0.7043], ["O", 0.3358, 0.6971, 0.6035], ["Al", 0.3478, 0.8373, 0.9534], ["Ca", 0.0509, 0.3761, 0.631], ["Ca", 0.5881, 0.3149, 0.7104], ["N", 0.9088, 0.3567, 0.9216], ["Ca", 0.0694, 0.7136, 0.8006], ["N", 0.0039, 0.3838, 0.7479], ["N", 0.2223, 0.8721, 0.87], ["O", 0.2934, 0.4388, 0.6547], ["Ca", 0.6702, 0.8922, 0.7031], ["N", 0.9731, 0.2617, 0.8625], ["Ca", 0.8248, 0.9776, 0.6254], ["Al", 0.2098, 0.9068, 0.7351], ["O", 0.2965, 0.6097, 0.746], ["O", 0.4074, 0.4666, 0.8888], ["Ca", 0.0859, 0.9067, 0.9331], ["Ca", 0.3637, 0.3373, 0.9294], ["Ca", 0.7138, 0.0461, 0.8724], ["N", 0.6758, 0.7313, 0.9138], ["Al", 0.2381, 0.2158, 0.7203], ["N", 0.0953, 0.49, 0.6898], ["Al", 0.4387, 0.4121, 0.6682], ["Ca", 0.4931, 0.6558, 0.6299], ["Ca", 0.1941, 0.4205, 0.7804], ["O", 0.7797, 0.2424, 0.708], ["O", 0.3321, 0.1747, 0.5989], ["O", 0.0327, 0.4404, 0.8069], ["Ca", 0.4221, 0.3562, 0.8454], ["O", 0.8435, 0.3403, 0.652], ["O", 0.9992, 0.9979, 0.9641], ["O", 0.6111, 0.5725, 0.6612], ["Al", 0.5347, 0.6563, 0.8845], ["N", 0.9306, 0.6409, 0.8413], ["O", 0.643, 0.3223, 0.6015], ["Ca", 0.3934, 0.9297, 0.8341], ["O", 0.8342, 0.1636, 0.6032], ["N", 0.6657, 0.3168, 0.9596], ["O", 0.8129, 0.6753, 0.965], ["Al", 0.1677, 0.1397, 0.6156], ["O", 0.2751, 0.1075, 0.9086], ["O", 0.8848, 0.5464, 0.7764], ["N", 0.7164, 0.2635, 0.7882], ["O", 0.3346, 0.8269, 0.9185], ["O", 0.5108, 0.516, 0.9643], ["N", 0.3503, 0.9215, 0.6545], ["Al", 0.1765, 0.0145, 0.8774], ["Al", 0.9093, 0.3907, 0.7785], ["Al", 0.4868, 0.3121, 0.6169], ["O", 0.8087, 0.5103, 0.6936], ["Al", 0.3308, 0.8636, 0.6183], ["O", 0.1217, 0.7159, 0.7228], ["Ca", 0.2078, 0.4991, 0.8444], ["Al", 0.5823, 0.2251, 0.8183], ["Ca", 0.6294, 0.114, 0.6413], ["Al", 0.6935, 0.4314, 0.7825], ["Al", 0.0396, 0.6943, 0.872]]}, "definitions": "The barrier for holes is the channel's valence edge less the insulator's, and that for electrons is the insulator's conduction edge less the channel's. By our own rule, the glass's valence edge passes over one filled level for every 20 anions, which in oxides usually puts it 0.2 to 0.7 eV under the highest, and with nitrogen can put it further. Its conduction edge passes over up to as many empty levels that are spread over fewer than ten atoms.", "run_times": ["r²SCAN and HSE06 on the channel's crystal (8 atoms): 8 s on 16 vCPUs (Intel Xeon).", "melt, quench and vibrations of the glass with PET-MAD, 6 runs (121 atoms): 930 to 2,177 s each on 4 vCPUs (AMD EPYC, Intel Xeon).", "r²SCAN relaxation of the glass in the DFT code, 6 runs (121 atoms): 100 to 358 s each on 16 vCPUs (AMD EPYC, Intel Xeon).", "levels of the glass in the DFT code, once with HSE06 and twice with dielectric-dependent PBE0, 6 runs (121 atoms): 218 to 533 s each on 16 vCPUs (AMD EPYC, Intel Xeon).", "melt and quench of the insulator on the channel with PET-MAD, 10 runs (295 atoms): 823 to 1,951 s each on 16 vCPUs (AMD EPYC, Intel Xeon).", "r²SCAN relaxation of the stack in the DFT code, 10 runs (391 atoms): 175 to 945 s each on 16 vCPUs (AMD EPYC, Intel Xeon)."]}